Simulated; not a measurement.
{"formula": "Pd2Bi5", "space_group": "C2/c", "property": "orbital make-up of the electronic states", "method": {"name": "r²SCAN+rVV10, with Löwdin's projections of the states", "program": "our DFT code", "known_error": "In our tests on 61 crystals, our DFT code and VASP agreed within 0.05 eV on a centre and 1 point on a share nine times in ten, but another choice of orbitals often changes a share by 10 to 60% of itself, and typically moves a centre by 0.1 eV, or by 0.3 for an early metal's d and 0.7 for a metal's p."}, "notes": ["Our DFT code projects the states on free atoms' orbitals, made orthogonal by Löwdin's method, and our own script averages over energy, so counts and shares are approximate.", "A shell's centre is the mean energy of the middle 80% of its filled states, over all its element's atoms, and its marks are the means around their 10% and 90% points. Its count includes its share of the bonds, so a formally empty shell has one too.", "Energies are from the Fermi level, and states are counted down to −12 eV, or −17 for Bi 6s and Bi 6p. A shell may have gaps between its marks, so its centre is a mean and needn't be a level. Weight in a distant band can pull a mark far out, and the centre too.", "Densities of states are of both spins, and are converged to about 5%, except beside narrow peaks and in dips. Those at the Fermi level are averaged over about 0.1 eV, so beside a steep edge they take in its tail.", "The rest of the states lies in shells that aren't named, such as most elements' outer s, or in no orbital, as between the atoms. Most metals' empty p shells aren't projected on, so their neighbours' counts and shares take in part of that weight.", "These states are calculated without spin–orbit coupling, which would split Bi 6p."], "values": {"filled_shells": {"Pd 4d": {"electrons_per_atom": 9.3, "centre_eV": -3.33, "lower_mark_eV": -4.6, "upper_mark_eV": -2.0}, "Bi 6s": {"electrons_per_atom": 1.9, "centre_eV": -10.92, "lower_mark_eV": -12.8, "upper_mark_eV": -5.0}, "Bi 6p": {"electrons_per_atom": 3.0, "centre_eV": -3.16, "lower_mark_eV": -6.8, "upper_mark_eV": -0.7}}, "states_at_the_fermi_level_per_eV_per_atom": 0.45, "mean_states_per_eV_per_atom_in_ranges_from_the_fermi_level": {"−1.5 to 0 eV": 0.49, "−0.3 to 0 eV": 0.47, "0 to 0.3 eV": 0.47, "0 to 1.5 eV": 0.47}, "shares_at_the_fermi_level_percent": {"Bi 6p": 73, "Pd 4d": 15, "Bi 6s": 7, "the rest": 6}, "states_at_the_fermi_level_per_eV_per_atom_of_its_element": {"Pd 4d": 0.23, "Bi 6s": 0.043, "Bi 6p": 0.46}}, "structure": {"cell": {"a": 15.358, "b": 7.015, "c": 6.823, "beta": 100.97}, "sites": [["Pd", "8f", 0.1066, 0.2398, 0.0832], ["Bi", "4e", 0, 0.9488, 0.25], ["Bi", "8f", 0.0913, 0.3765, 0.4638], ["Bi", "8f", 0.2134, 0.1004, 0.7923]], "relaxed_in": "r²SCAN+rVV10", "starting_structure": "a calculated one from the Alexandria database"}, "ground_state": {"method": "r²SCAN+rVV10", "program": "our DFT code", "energy_above_hull_meV_per_atom": 77, "magnetic_order": "none"}, "notes_on_the_results": {"notes": ["Within 1.5 eV of the Fermi level the density of states, per eV and atom and averaged over about 0.1 eV, is highest (0.61) at the lower end of that range. Within 1.5 eV of the Fermi level it is lowest (0.42) at +1.20 eV."]}, "run_times": {"this_property": ["Our DFT code, r²SCAN+rVV10 single point with density of states (14 atoms, 6×6×6 k-mesh, 1,210-point k-mesh for the density of states): 4.1 min on 16 vCPUs (Intel Xeon)."]}}